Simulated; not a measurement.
{"formula": "HfO2", "space_group": "Pca2_1", "property": "point defect", "of": {"defect": "Li on Hf's site"}, "method": {"name": "r²SCAN supercell at one k-point, searched from several starting structures in PBEsol, relaxed in VASP, given its energies by single points in our DFT code, corrected for its size, and set against HSE06's band edges, with VASP's changes of energy in a larger supercell of 192 atoms", "program": "VASP 6.6.1 for the supercells' structures, with our DFT code for their energies, our DFT code for the band edges and the permittivity, and pydefect 0.10.1 for the correction", "known_error": "This sort of defect wasn't checked systematically, but donors' levels deeper than 0.1 eV were 0.4 eV from measured ones on average, and anion vacancies' 0.6 eV; formation energies were 0.5 eV off for Schottky and Frenkel pairs, nearly all in halides, and a like calculation of neutral oxygen vacancies was 0.8 eV off; those tests had no larger supercell. All those tests but the oxygen vacancies' had VASP's energies for the supercells, and not our DFT code's. The cells weren't relaxed again in our DFT code, which would usually change the energies only slightly. A capture's relaxation and emission peak are more sensitive to that."}, "notes": ["Charges from +3 to −3 were calculated, in a supercell of 96 atoms whose images lie 10.5 Å apart. There, at one mean-value k-point, away from Γ, VASP relaxed 83 defect structures with PBEsol, and then, with r²SCAN, the best at each charge that the defect held. A relaxation stops, often at its first step in the second functional, once it is predicted to gain under 4 meV more in the first or 8 meV in the second, and that gain is counted. One that runs out of steps may have up to 50 meV left. The size correction (after Kumagai and Oba) uses a static permittivity of 19 to 24 by axis.", "The remaining notes are on the crystal's structure and ground state.", "The gap in r²SCAN is typically 20 to 30% too narrow, by our tests."], "caution": "Some of these results are doubtful; see the notes after them.", "structure": {"cell": {"a": 5.247, "b": 5.031, "c": 5.06}, "sites": [["Hf", "4a", 0.0325, 0.233, 0], ["O", "4a", 0.133, 0.43, 0.3602], ["O", "4a", 0.2321, 0.9611, 0.7499]], "relaxed_in": "r²SCAN", "starting_structure": "a calculated one from the Materials Project"}, "values": {"host_band_gap_eV": 6.08, "stable_charges": null, "transition_levels": [{"charges": "+1/0", "above_valence_band_eV": null, "below_conduction_band_eV": null}, {"charges": "0/-1", "above_valence_band_eV": null, "below_conduction_band_eV": null}, {"charges": "-1/-3", "above_valence_band_eV": null, "below_conduction_band_eV": null}], "formation_energy_with_fermi_level_at_valence_band_top_eV": {"+2": 4.03, "+1": 3.88, "0": null, "-1": 5.79, "-2": 7.61, "-3": 8.99}, "formation_energy_with_fermi_level_in_mid_gap_eV": -0.14, "growth_for_these_energies": {"favours_the_defect": "most", "chemical_potentials_from_elements_at_0_K_eV": {"Li": -2.8, "Hf": -9.14}, "in_equilibrium_with": ["O₂ gas at 1000 K and 1 bar", "solid Li₂HfO₃ from the Materials Project"]}, "unpaired_electrons": {"+1": 0, "0": null, "-1": 0, "-3": 0}, "capture_of_a_carrier": {"charge_before": -1, "captures": "electron", "zero_phonon_line_eV": 4.27, "relaxation_energy_eV": 3.86, "mean_phonon_energy_meV": 59, "huang_rhys_factor": 65.2, "classical_barrier_to_nonradiative_capture_eV": 0.01, "emission_peak_if_radiative_eV": null, "emission_width_at_300_K_eV": null}}, "ground_state": {"method": "r²SCAN", "program": "our DFT code", "energy_above_hull_meV_per_atom": 20, "magnetic_order": "none"}, "notes_on_the_results": {"notes": ["Aligned by the mean electrostatic potential, HSE06's valence-band top lies 0.71 eV below r²SCAN's, and its conduction-band bottom 0.47 eV above r²SCAN's, whose gap is 4.90 eV with the supercell's settings. These values leave out spin–orbit coupling, which narrows the ground state's gap by 0.05 eV. Unless it is said below, a deep level stays put while those edges move, so its depth changes by that edge's shift.", "The formation energies and levels are from single points in our DFT code with r²SCAN, at the same k-point, on the structures that VASP relaxed: the perfect cell's and the defect's at charges of +3, +2, +1, 0, −1, −2 and −3. The elements' energies are our DFT code's too, as the chemical potentials are. The structures, the spins, the orbitals that decide which states count, the changes in the larger supercell and the relaxation that follows a capture are VASP's. So are r²SCAN's own gap and band edges above, and the energy by which the perfect crystal traps a carrier, which therefore compares only roughly with the energies here.", "With r²SCAN, VASP also relaxed the states that are stable or nearly so in a larger supercell, of 192 atoms whose images lie 14.3 Å apart, and corrected them likewise. That changed their energies by +0.04 eV at +2, −0.02 eV at +1, −0.01 eV at 0, +0.01 eV at −1, +0.04 eV at −2 and +0.08 eV at −3. The results include those changes, while the structures, the relaxation that follows a capture and any other state's energy are the first cell's.", "At a charge of −3, it has 5 O at 2.00 to 2.38 Å, where Hf had 7 O at 2.03 to 2.24 Å (of which 2 O are now 2.67 Å away), and lies 0.3 Å off the site. At a charge of −1, it has 4 O at 1.93 to 2.24 Å, where Hf had 7 O at 2.03 to 2.24 Å (of which 3 O are now 2.39 to 2.56 Å away), and lies 0.3 Å off the site, and one O atom has moved 1.0 Å off its site, and two O have formed a bond of 1.51 Å. At a charge of 0, with one unpaired electron and 58% of the atoms' spin on two O, it has 4 O at 1.89 to 2.07 Å, where Hf had 7 O at 2.03 to 2.24 Å (of which 3 O are now 2.37 to 2.63 Å away), and lies 0.5 Å off the site, and one O atom has moved 1.1 Å off its site, and two O have formed a bond of 1.43 Å. At a charge of +1, it has 6 O at 1.93 to 2.24 Å, where Hf had 7 O at 2.03 to 2.24 Å (of which 1 O is now 2.49 Å away), and lies 0.5 Å off the site, and one O atom has moved 1.4 Å off its site, and two O have formed a bond of 1.48 Å.", "At a charge of −1 the defect can capture an electron from the conduction-band bottom, which frees 4.27 eV. The atoms then move, by 5.7 amu^½ Å in mass-weighted distance, and give 3.86 eV to phonons, so the emission peaks at 0.41 eV. Of that relaxation, 0.30 eV is the correction for the cell's size, mostly for the ions' polarisation beyond it. The motion and its forces are only those within the cell. By the forces that set off that motion, the phonons' mean energy is 59 meV, and so the Huang–Rhys factor is 65. That makes the band 1.12 eV wide at half its height in the cold, and 1.25 eV at 300 K. The two states' parabolas cross 0.01 eV up, which is the classical barrier to capture without light. Any error in HSE06's gap passes into these energies. This capture is at the level (−1/−2), 1.81 eV above the valence-band top and 4.27 eV below the conduction-band bottom. That isn't among the levels above, since the state at a charge of −2 misses being stable by 0.22 eV where it comes nearest. In that state, with one unpaired electron and 64% of the atoms' spin on one O, it has 5 O at 2.02 to 2.30 Å, where Hf had 7 O at 2.03 to 2.24 Å (of which 2 O are now 2.57 to 2.64 Å away), and lies 0.3 Å off the site. Stiff modes rule the phonons' mean energy, so the Huang–Rhys factor is a lower bound. By these energies so much of what the capture frees goes to phonons that it would hardly give light, so its peak and width are only for information. The electron is taken from its band's edge, though by this method it first traps itself in this crystal, by 0.36 eV, which would lower the zero-phonon line by as much. In our tests in GaN, this method's emission peaks were 0.15 to 0.9 eV too low.", "With the Fermi level at the valence-band top, the formation energy is 6.99 eV at a charge of +3. By these runs that charge is never stable, and in a larger cell the defect may not keep it.", "O₂ is taken as no richer than at 1000 K and 1 bar, and all else is at 0 K. With the Fermi level near enough to the conduction-band bottom its energy is below zero, so it would form until it had pushed the Fermi level back.", "At a charge of +2, where it isn't stable, the last carriers may be the band's own, which only so small a cell holds near the defect. The charge 0 is stable by only 0.06 eV, which is within this method's error, so it may not be stable at all. This Li has no valence electron left to give once the defect's charge is −3, so at −1 and +1 the further holes are on the host's atoms. Only the nearest neighbours are listed, so longer bonds may be left out. HSE06 often makes so wide a gap too narrow, by a few tenths of an eV or, in the widest, by over 2 eV, so levels may lie further from one edge or both than is given, and one just inside the true gap may be missed. The edges' error also passes into the formation energies of charged states, and of those with a shallow or localised carrier.", "The functionals r²SCAN, HSE06 and DD-RSH-CAM agree that this defect can turn positive (a donor level) or negative (an acceptor level), but not on its charges: in r²SCAN it is stable at a charge of +1, 0, −1 and −3; in HSE06 and DD-RSH-CAM at +2, +1, 0, −1 and −3. A level counts here however deep it is, and needn't dope the crystal. Further charges may be stable in HSE06 and DD-RSH-CAM. Of the levels that can be compared, (+2/+1) differs most: HSE06 and DD-RSH-CAM put it 6% and 18% of the way up their gaps, and differ by 12% of the gap. These results aren't independent: each hybrid starts from r²SCAN's structures and spins and tries no other charge, and r²SCAN takes HSE06's band edges. The programs differ too, since r²SCAN's energies are our DFT code's and a hybrid's are VASP's, which can account for part of any disagreement. In r²SCAN, the two programs put this defect's levels up to 0.10 eV apart, or 1.6% of the gap.", "At some charges this defect may be lower with a carrier that traps itself beside it, since such a trap wasn't sought at every charge. So the values that this is likeliest to change aren't given, and the others are for the structures that were found.", "The remaining notes are on the crystal's structure and ground state.", "The crystal lies 20 meV per atom above another structure of this formula, a measured one (COD 1528988) in space group P2_1/c."]}, "run_times": {"this_property": ["Our DFT code, r²SCAN single point, 9 runs: from 13 s (12 atoms, 96 k-points) to 2.7 min (96 atoms, 1 k-point, spin-polarised) on 4 vCPUs, summing to 15 min.", "Our DFT code, HSE06 single point with band energies (12 atoms, 36 k-points, bands at 10 k-points): 60 s on 16 vCPUs (AMD EPYC).", "Our DFT code, r²SCAN single point with band energies (12 atoms, 128 k-points, bands at 4 k-points): 17 s on 4 vCPUs (AMD EPYC).", "Our DFT code, r²SCAN DFPT Γ-point phonons, permittivity and Born charges with their ground state (12 atoms, 96 k-points, further k-points of its own for the field's response): 32 s on 16 vCPUs (AMD EPYC).", "pydefect, finite-size charge corrections, 92 runs: 2 to 4 s each on 4 vCPUs, summing to 3.7 min.", "Its runs, timed or not, include those on the perfect crystal, and any on an element, but not those behind its hull of competing phases."]}}